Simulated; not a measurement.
{"formula": "Li6AmO6", "space_group": "R-3m", "property": "orbital make-up of the electronic states", "method": {"name": "r²SCAN, with Löwdin's projections of the states", "program": "our DFT code", "known_error": "In our tests on 61 crystals, our DFT code and VASP agreed within 0.05 eV on a centre and 1 point on a share nine times in ten, but another choice of orbitals often changes a share by 10 to 60% of itself, and typically moves a centre by 0.1 eV, or by 0.3 for an early metal's d and 0.7 for a metal's p."}, "notes": ["Our DFT code projects the states on free atoms' orbitals, made orthogonal by Löwdin's method, and our own script averages over energy, so counts and shares are approximate.", "A shell's centre is the mean energy of the middle 80% of its filled states, over all its element's atoms, and its marks are the means around their 10% and 90% points. Its count includes its share of the bonds, so a formally empty shell has one too.", "What a shell has below the lowest energy that is counted, as in the 2s bands of N, O and F, is left out, so its count can be short.", "Energies are from the valence-band top, and states are counted down to −12 eV. A shell may have gaps between its marks, so its centre is a mean and needn't be a level. Weight in a distant band can pull a mark far out, and the centre too.", "In reality the 5f states of Am are much changed by spin–orbit coupling and by correlation, which are left out, so their figures are only a rough guide.", "The shares of the highest filled and the lowest empty state are means over any states that are degenerate with them. Those within 0.3 eV can differ, since a flatter band nearby can outweigh that state.", "The rest of the states lies in shells that aren't named, such as most elements' outer s, or in no orbital, as between the atoms. Most metals' empty p shells aren't projected on, so their neighbours' counts and shares take in part of that weight.", "The d shell of Am is wide enough to take in part of the neighbours' states, so its weight in the filled states can be too high.", "The remaining notes are on the crystal's structure and ground state.", "Nearly all the compounds of Am from which the hull is built are copies of like elements' compounds, so a missing competing phase is likelier than usual.", "A partly filled 5f shell has several states in r²SCAN, and a calculation can end in one that is up to 0.1 eV per atom above the lowest, with another gap and another ranking of the magnetic orders. In our tests against measurement, r²SCAN bound trivalent americium too weakly, by about 0.8 eV for each Am atom, and tetravalent by 0.4. So it can make americium divalent where it really isn't.", "r²SCAN puts the filled 5f levels of americium too high and the empty ones too low, so the real gap may be much wider than r²SCAN's, as it was by 1.5 to 2 eV in our tests of three dioxides.", "r²SCAN can choose the wrong magnetic order, or give one to a crystal that really has none."], "caution": "The crystal's structure or ground state is in some doubt; see the notes after the results.", "values": {"filled_shells": {"Am 6d": {"electrons_per_atom": 1.6, "centre_eV": -3.35, "lower_mark_eV": -3.9, "upper_mark_eV": -2.6}, "Am 5f": {"electrons_per_atom": 5.7, "centre_eV": -1.69, "lower_mark_eV": -3.0, "upper_mark_eV": -0.1}, "O 2p": {"electrons_per_atom": 5.0, "centre_eV": -2.23, "lower_mark_eV": -3.6, "upper_mark_eV": -0.9}}, "shares_within_0.3_eV_of_the_valence_band_top_percent": {"Am 5f": 55, "O 2p": 42, "the rest": 3}, "shares_within_0.3_eV_of_the_conduction_band_bottom_percent": {"Am 5f": 72, "O 2p": 25, "the rest": 3}, "shares_of_the_highest_filled_state_percent": {"Am 5f": 51, "O 2p": 46, "the rest": 3}, "shares_of_the_lowest_empty_state_percent": {"Am 5f": 74, "O 2p": 23, "the rest": 3}}, "structure": {"cell": {"a": 8.312, "c": 7.327}, "sites": [["Li", "18f", 0.3528, 0, 0], ["Am", "3a", 0, 0, 0], ["O", "18h", 0.1234, 0.8766, 0.1465]], "relaxed_in": "r²SCAN", "starting_structure": "a guess, made by putting other elements into another crystal's structure, with its cell estimated from like compounds, by learned potentials and a fit to DFT's volumes"}, "ground_state": {"method": "r²SCAN", "program": "our DFT code", "energy_above_hull_meV_per_atom": 4, "magnetic_order": "antiferromagnetic", "kind_of_order_is_decided_in_this_method": false}, "notes_on_the_results": {"notes": ["The remaining notes are on the crystal's structure and ground state.", "The ground state's moments on americium are the spins alone, without the orbital moments that spin–orbit coupling brings. The real moments on americium, and their order, may be quite different, or they may vanish.", "The magnetic order is undecided, since the lowest states are too close to rank with confidence.", "A distortion to a lower symmetry strains the crystal by up to 0.4% and shifts atoms by up to 0.01 Å, which is averaged out in the structure that is given."]}, "run_times": {"this_property": ["Our DFT code, r²SCAN single point with density of states (26 atoms, 5×5×5 k-mesh, 9×9×9 k-mesh for the density of states, spin-polarised): 2.3 min on 16 vCPUs (Intel Xeon)."]}}